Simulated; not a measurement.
{"formula": "Rb2Pd4U6Se17", "space_group": "P4/mnc", "property": "electric field gradients and quadrupole couplings", "method": {"name": "r²SCAN+rVV10", "program": "dft", "known_error": "In our tests on 74 crystals, none a known magnet or with a U, 83 quadrupole couplings lay typically 10% from the measured ones, but small ones can be far off, and in four salts with nearly degenerate d orbitals Fe's Mössbauer splittings were mostly 1.6 to 3 times too large."}, "notes": ["The gradients are for atoms at rest. Vzz is the tensor's principal value of largest size. A coupling is the size of eQVzz/h, for the isotope's tabulated quadrupole moment Q (Stone, IAEA, INDC(NDS)-0833, 2021). A site's number counts its element's sites in the structure's order.", "Spin–orbit coupling is left out, which can move the gradients at and beside U. In our tests it moved some heavy elements' by next to nothing, and Bi's in Bi₂Se₃ by over half.", "The gradients are those of the magnetic state, whose order, uneven filling of the orbitals or slight distortion can give a site a gradient or an asymmetry that the structure's symmetry forbids. Where it makes a site's atoms differ, the largest is given. An NQR line leaves out the hyperfine field of that order, which would split it.", "The remaining notes are on the crystal's structure and ground state.", "A partly filled 5f shell has several states in r²SCAN, and a calculation can end in one that is up to 0.1 eV per atom above the lowest, with another gap and another ranking of the magnetic orders.", "The ground state's moments on uranium are the spins alone, without the orbital moments that spin–orbit coupling brings. The real moments on uranium, and their order, may be quite different, or they may vanish.", "r²SCAN puts the filled 5f levels of uranium too high and the empty ones too low, so the real gap may be much wider than r²SCAN's.", "The ground state's band edges weren't searched for again with spin–orbit coupling, so its gap with that may be too wide. The ground state's two gaps alone don't show whether spin–orbit coupling has inverted the bands.", "r²SCAN+rVV10 can choose the wrong magnetic order, or give one to a crystal that really has none."], "caution": "Some of these results are doubtful; see the notes after them.", "values": {"sites": {"Rb": {"Vzz_1e21_V_per_m2": 1.69, "asymmetry": 0.0, "Vzz_axis": "along c (towards a neighbouring Se)", "isotope": "87Rb", "quadrupole_coupling_size_MHz": 5.46, "highest_NQR_line_MHz": 2.73}, "Pd": {"Vzz_1e21_V_per_m2": null}, "U1": {"Vzz_1e21_V_per_m2": null}, "U2": {"Vzz_1e21_V_per_m2": null}, "Se1": {"Vzz_1e21_V_per_m2": 0.34, "asymmetry": 0.0}, "Se2": {"Vzz_1e21_V_per_m2": 24.3, "asymmetry": 0.2}, "Se3": {"Vzz_1e21_V_per_m2": 18.7, "asymmetry": 0.25}}}, "structure": {"cell": {"a": 10.686, "c": 13.38}, "sites": [["Rb", "4e", 0, 0, 0.2753], ["Pd", "8h", 0.1436, 0.4287, 0], ["U", "4d", 0, 0.5, 0.25], ["U", "8h", 0.1199, 0.7561, 0], ["Se", "2a", 0, 0, 0], ["Se", "16i", 0.0746, 0.7148, 0.3688], ["Se", "16i", 0.0906, 0.2764, 0.1346]], "relaxed_in": "r²SCAN+rVV10", "starting_structure": "a calculated one from the Materials Project"}, "ground_state": {"method": "r²SCAN+rVV10", "program": "dft", "energy_above_hull_meV_per_atom": 0, "magnetic_order": "ferromagnetic"}, "notes_on_the_results": {"notes": ["In 10²¹ V/m², Vzz comes out as −2.92 (asymmetry 0.05) at Pd. That isn't given as a value, since it's what is left of large parts that cancel, on which our codes have disagreed.", "In 10²¹ V/m², Vzz comes out as −9.03 (asymmetry 0.49) at U1 and +10.4 (asymmetry 0.87) at U2. That isn't given as a value, since the f shell may be partly filled, and this calculation can't be relied on for which of its orbitals are filled.", "Where the asymmetry is near 1, Vzz's sign and axis say little."]}, "run_times": {"this_property": ["r²SCAN+rVV10 single point with electric field gradients (58 atoms, 32 k-points, spin-polarised): 18 min on 16 vCPUs (Intel Xeon)."]}}